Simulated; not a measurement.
{"formula": "La3Sc2Mg3", "space_group": "Immm", "property": "electric field gradients and quadrupole couplings", "method": {"name": "r²SCAN", "program": "dft", "known_error": "In our tests on 74 crystals, none a known magnet or with a U, 83 quadrupole couplings lay typically 10% from the measured ones, but small ones can be far off, and in four salts with nearly degenerate d orbitals Fe's Mössbauer splittings were mostly 1.6 to 3 times too large."}, "notes": ["The gradients are for atoms at rest. Vzz is the tensor's principal value of largest size. A coupling is the size of eQVzz/h, for the isotope's tabulated quadrupole moment Q (Stone, IAEA, INDC(NDS)-0833, 2021). A site's number counts its element's sites in the structure's order.", "The gradients are those of the magnetic state, whose order, uneven filling of the orbitals or slight distortion can give a site a gradient or an asymmetry that the structure's symmetry forbids. Where it makes a site's atoms differ, the largest is given. An NQR line leaves out the hyperfine field of that order, which would split it.", "The remaining notes are on the crystal's structure and ground state.", "r²SCAN can give a metal moments that are too large, or that the real one lacks, and can choose the wrong order."], "caution": "Some of these results are doubtful; see the notes after them.", "values": {"sites": {"La1": {"Vzz_1e21_V_per_m2": 5.28, "asymmetry": 0.34, "isotope": "139La", "quadrupole_coupling_size_MHz": 26.3, "highest_NQR_line_MHz": 5.57}, "La2": {"Vzz_1e21_V_per_m2": 7.57, "asymmetry": 0.48, "isotope": "139La", "quadrupole_coupling_size_MHz": 37.7, "highest_NQR_line_MHz": 7.88}, "Sc": {"Vzz_1e21_V_per_m2": 1.26, "asymmetry": 0.36, "Vzz_axis": "along c", "isotope": "45Sc", "quadrupole_coupling_size_MHz": 6.68, "highest_NQR_line_MHz": 1.41}, "Mg1": {"Vzz_1e21_V_per_m2": 0.1, "asymmetry": 0.26, "isotope": "25Mg", "quadrupole_coupling_size_MHz": 0.464, "highest_NQR_line_MHz": 0.137}, "Mg2": {"Vzz_1e21_V_per_m2": -0.39, "asymmetry": 0.54, "isotope": "25Mg", "quadrupole_coupling_size_MHz": 1.88, "highest_NQR_line_MHz": 0.535}}}, "structure": {"cell": {"a": 3.726, "b": 5.643, "c": 22.492}, "sites": [["La", "2a", 0, 0, 0], ["La", "4j", 0.5, 0, 0.3702], ["Sc", "4i", 0, 0, 0.239], ["Mg", "2c", 0.5, 0.5, 0], ["Mg", "4j", 0.5, 0, 0.1288]], "relaxed_in": "r²SCAN", "starting_structure": "a calculated one from the Alexandria database"}, "ground_state": {"method": "r²SCAN", "program": "dft", "energy_above_hull_meV_per_atom": 64, "magnetic_order": "antiferromagnetic"}, "notes_on_the_results": {"notes": ["At La1, La2, Mg1 and Mg2, a coarser mesh of k-points may change the gradient by up to a quarter, or by 0.04 × 10²¹ V/m² where it is small."]}, "run_times": {"this_property": ["r²SCAN single point with electric field gradients, 2 runs (16 atoms, spin-polarised): 2.1 min (220 k-points) and 3.5 min (384 k-points) on 16 vCPUs (AMD EPYC)."]}}